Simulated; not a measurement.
{"formula": "Nb2VTe2Se4", "space_group": "P3m1", "property": "magnetic moments under pressure", "method": {"name": "r²SCAN+rVV10, from cells of slightly less and more volume with the shape and atoms relaxed, at 0 K", "program": "dft", "known_error": "In our tests of r²SCAN on three strongly magnetic metals, the net moment's fall with pressure was within 12% of the measured one in two of them, but three times too small in YFe₂, and in 29 crystals whose d ln m/d ln V was 1 or more, another meta-GGA found no magnetic order in half, and typically differed by a factor of two in the rest."}, "notes": ["Its molecules, chains or layers are only weakly bound to one another, so the modulus, and any slope per GPa, is rough.", "The values leave out spin–orbit coupling.", "The remaining notes are on the crystal's structure and ground state.", "Without a U, r²SCAN+rVV10 can turn an insulating sulfide or selenide with moments into a metal, as r²SCAN did GaV₄S₈ in our tests, though most such metals had no gap in HSE06 either.", "r²SCAN+rVV10 can give a metal moments that are too large, or that the real one lacks, and can choose the wrong order."], "caution": "Some of these results are doubtful; see the notes after them.", "values": {"log_moment_slope_with_log_volume": 0.76, "hydrostatic_bulk_modulus_GPa": 30.1}, "structure": {"cell": {"a": 3.506, "c": 20.572}, "sites": [["Nb", "1a", 0, 0, 0], ["Nb", "1b", "1/3", "2/3", 0.3142], ["V", "1a", 0, 0, 0.6433], ["Te", "1b", "1/3", "2/3", 0.5575], ["Te", "1b", "1/3", "2/3", 0.7291], ["Se", "1a", 0, 0, 0.2338], ["Se", "1a", 0, 0, 0.395], ["Se", "1b", "1/3", "2/3", 0.0805], ["Se", "1b", "1/3", "2/3", 0.9193]], "relaxed_in": "r²SCAN+rVV10", "starting_structure": "a calculated one from the Alexandria database"}, "ground_state": {"method": "r²SCAN+rVV10", "program": "dft", "energy_above_hull_meV_per_atom": 97, "magnetic_order": "ferrimagnetic", "kind_of_order_is_decided_in_this_method": false}, "notes_on_the_results": {"notes": ["With 2% less and more volume (steps of 0.02 in ln V), and the shape and atoms relaxed, in the same magnetic order, the pressure changes by +0.68 and −0.52 GPa, which is a bulk modulus of 30.1 GPa. Each 1% of volume changes a by 0.15% and c by 0.70%.", "The integral of the spin density's size, which is 0.41 μB per atom, changes by −1.43% when squeezed and by +1.60% when stretched, so d ln m/d ln V is 0.76. The net moment changes by −0.021 and +0.030 μB per formula unit.", "Its elastic constants didn't settle whether the structure is mechanically stable, and these results are for it with its symmetry kept.", "The remaining notes are on the crystal's structure and ground state.", "The magnetic order is undecided, since the lowest states are too close to rank with confidence."]}, "run_times": {"this_property": ["r²SCAN+rVV10 relaxation in a fixed cell, 7 runs (9 atoms, 450 k-points, spin-polarised): from 28 s (3 steps) to 92 s (5 steps) on 16 vCPUs, summing to 5.8 min."]}}